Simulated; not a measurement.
{"formula": "Sc4In3Ga", "space_group": "P4/mmm", "property": "plasma frequency and Fermi velocity", "method": {"name": "r²SCAN", "program": "The DFT code and BoltzTraP2 26.3.1", "known_error": "In our tests on 28 metals, its plasma frequencies missed the measured ones by 13% in the median and were mostly too high, most of all in the magnets Fe and FeSn, at 1.7 and 2.6 times the measured."}, "notes": ["BoltzTraP2 interpolated the bands from 816 irreducible k-points. The sums over the Fermi surface are at 300 K, without spin–orbit coupling. The plasma frequency is Drude's, unscreened. All electrons are taken to have one mean free path λ, which isn't calculated. Correlations that make electrons heavier are left out.", "These are the figures of the magnetic order that is given, and can change much with that order.", "The remaining notes are on the crystal's structure and ground state.", "r²SCAN can give a metal moments that are too large, or that the real one lacks, and can choose the wrong order."], "caution": "The crystal's structure or ground state is in some doubt; see the notes after the results.", "structure": {"cell": {"a": 3.169, "c": 17.018}, "sites": [["Sc", "2g", 0, 0, 0.1297], ["Sc", "2g", 0, 0, 0.389], ["In", "1c", 0.5, 0.5, 0], ["In", "2h", 0.5, 0.5, 0.2582], ["Ga", "1d", 0.5, 0.5, 0.5]], "relaxed_in": "r²SCAN", "starting_structure": "a calculated one from the Alexandria database"}, "values": {"plasma_frequency_eV": 3.58, "rms_fermi_velocity_1e5_m_per_s": 4.32, "resistivity_times_mean_free_path_1e-16_ohm_m2": 18.1, "lowest_plasma_frequency_eV": 3.18, "highest_plasma_frequency_eV": 3.76, "resistivity_times_mean_free_path_along_best_axis_1e-16_ohm_m2": 16.2, "resistivity_times_mean_free_path_along_worst_axis_1e-16_ohm_m2": 23.7}, "ground_state": {"method": "r²SCAN", "program": "dft", "energy_above_hull_meV_per_atom": 16, "magnetic_order": "antiferromagnetic", "kind_of_order_is_decided_in_this_method": false}, "notes_on_the_results": {"notes": ["The plasma frequency is 3.76 eV in the ab plane and 3.18 along c, with a root mean square of 3.58. On their own k-mesh, these sums have 0.56 states per eV and atom at the Fermi level.", "The resistivity times λ is 16.2 × 10⁻¹⁶ Ω m² in the ab plane and 23.7 along c, with a harmonic mean of 18.1.", "The remaining notes are on the crystal's structure and ground state.", "The magnetic order is undecided, since the lowest states are too close to rank with confidence."]}, "run_times": {"this_property": ["r²SCAN single point with band energies, 7 runs (8 atoms, 512 k-points, spin-polarised): from 17 s (bands at 63 k-points) to 49 s (bands at 816 k-points) on 16 vCPUs (AMD EPYC), summing to 3.6 min.", "BoltzTraP2, band interpolation and Boltzmann transport, 4 runs (8 atoms, 14 bands): from 10 s (63 irreducible k-points) to 18 s (816 irreducible k-points) on 4 vCPUs (Intel Xeon), summing to 54 s.", "Together these used 61 vCPU-minutes."]}}